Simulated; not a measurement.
{"formula": "WRu2Be", "space_group": "Fm-3m", "property": "Bader charges", "method": {"name": "r²SCAN, with Bader's analysis of the density", "program": "our DFT code", "known_error": "In our tests on over 100 crystals, our DFT code's and VASP's mean charges of an element differed by 0.01 e in the median, and by about 0.3 e at most, in perchlorates, where our DFT code's match a calculation with all the electrons."}, "notes": ["A Bader charge is not an oxidation state: in a salt it's usually smaller, and in an alloy it also counts how the atoms share the space.", "Our own script averages the atoms' charges, and gives any maximum of the density on a bond between two like atoms of a non-metal or metalloid to those atoms.", "Electrons between the atoms, as in an electride, count as an atom's unless the density has a maximum there.", "The values leave out spin–orbit coupling."], "structure": {"cell": {"a": 5.944}, "sites": [["W", "4a", 0, 0, 0], ["Ru", "8c", 0.25, 0.25, 0.25], ["Be", "4b", 0.5, 0.5, 0.5]], "relaxed_in": "r²SCAN", "starting_structure": "a calculated one from the Materials Project"}, "values": {"mean_charges_e": {"W": 0.85, "Ru": -1.16, "Be": 1.47}, "mean_basin_volumes_Å3": {"W": 13.6, "Ru": 18.1, "Be": 2.8}}, "ground_state": {"method": "r²SCAN", "program": "our DFT code", "energy_above_hull_meV_per_atom": 0, "magnetic_order": "none"}, "run_times": {"this_property": ["Our DFT code, r²SCAN single point with Bader charges (4 atoms, 16×16×16 k-mesh): 18 s on 4 vCPUs (Intel Xeon)."]}}